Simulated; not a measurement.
{"material": "amorphous SiO₂/largely crystalline HfO₂ with an oxide layer of 75% Ga and 25% C", "family": "dipole layers between amorphous silica and largely crystalline hafnia", "design": {"dopant": "C", "codopant": "Ga", "share": 75}, "added_cations_1e14_per_cm2": {"C": 1.81, "Ga": 5.44}, "method": "Learned potentials made this structure. NEP89 quenched the two films, and PET-MAD relaxed them, and then, with every mass set to 25 u, melted the middle of the stack at 5000 K, held it at 3200 K for 4.5 ps, cooled it to 1400 K in 9 ps and then to 100 K, and relaxed it. r²SCAN at 500 eV (PAW, Γ point, dipole correction) then relaxed it for up to 12 steps, towards 0.12 eV/Å. Atoms tagged 0 stayed where the potentials put them, and those tagged 2 moved as one body. The undoped stacks' and crystalline oxides' values were calculated beforehand in the DFT code, with the same PAW files. A threshold shift is the vacuum step of a blank, which is the same stack with a layer of HfO₂, less this stack's. In trials with C alone, no chain of bonds joined the silica to the hafnia in 12 of 16 cells. The shift of such a cell is that of two separate faces with the oxide between them, and not of a bonded gate stack. About half of the carbon was free CO₂.", "check_against_measurements": "This method missed its check: for six elements, differences between mean shifts were 0.32 V off, where 0.25 was allowed and predicting no change gives 0.44. That supports a large change's direction, and not its size. The other quantities are unchecked. No measured shift was compared for C. No measured shift was compared for Ga.", "limits": "There is no silicon channel, gate metal or fixed charge, and the layer was put at the interface by hand. The potentials have no explicit long-range electrostatics. PET-MAD's energies favour large dipoles more than r²SCAN's do, so it probably exaggerates differences between layers. The slab's free faces can set its gap. The melt's height is fixed by an assumed volume for each oxide, which the added thickness mostly repeats.", "note": "This is one small glass. Its step scatters from glass to glass by 0.6 to 1.2 V, depending on the layer, so only the mean of many is a prediction. A state's shares are as the DFT code divides it among the atoms, and another division would give other shares.", "zero_of_the_shifts": "The blank only adds HfO₂ to HfO₂, which should shift nothing, yet its vacuum step lies 0.26 ± 0.05 V from that of the stack with no layer, for an unknown cause. So the zero of these shifts is unsure by about that much, and those from the blank were mostly more negative than the measured ones.", "threshold_shift_of_all_cells_V": {"mean": 0.051, "standard_error": 0.082, "cells": 126, "mean_from_the_stack_with_no_layer": 0.314}, "r2SCAN": {"vacuum_step_hafnia_less_silica_eV": -0.81, "slab_gap_eV": 3.645, "highest_filled_state_shares": {"Si": 0.0, "O": 0.96, "Hf": 0.04, "Ga": 0.0, "C": 0.0}, "lowest_empty_state_shares": {"Si": 0.01, "O": 0.49, "Hf": 0.3, "Ga": 0.17, "C": 0.02}, "threshold_shift_V": -1.282, "largest_force_left_eV_per_angstrom": 0.471, "dopants": {"C": {"effective_coordination_number": 2.99, "oxygen_bond_angstrom": 1.283, "share_of_its_oxygens_on_Si": 0.0, "share_of_its_oxygens_on_Hf": 0.67}, "Ga": {"effective_coordination_number": 3.96, "oxygen_bond_angstrom": 1.857, "share_of_its_oxygens_on_Si": 0.39, "share_of_its_oxygens_on_Hf": 0.74}}, "Si_O_Si_bridges": 41, "oxygens_on_one_Si": 15, "O_O_bonds": 0}, "structure_from_the_learned_potentials": {"cell_angstrom": [10.5, 10.5, 29.0], "elements": "Si O Si Si Si O O O O Si O O Si O O O O O Si O O Si O O Si Si O Si O Si O O O O Si O O Si O Si O O O Si Si O Si Si Si O Si O O O Si O O O O O O O O Si O O O O O Si O O O Hf Hf Hf Hf Hf Hf O Hf O Hf O O O O O Hf Hf O O O O Hf O O O Hf O O O O O Hf O O O O Hf Hf Hf Hf O O O O O O O O Hf O Hf O O O Hf O O O O Hf O O O O Hf O Hf O O Hf O Ga C Ga Ga O O C O Ga O O O O O Ga O Ga O O O O", "tags": "111101100011101111100011001001100010010001111001001111000110010000110111121221211111212122211222211112121211212212112211112112211122112222221222111111111111111111111", "positions_angstrom": [[8.893, 9.409, 12.768], [7.628, 10.093, 12.035], [6.392, 6.318, 16.332], [0.326, 7.792, 11.365], [8.864, 7.868, 6.487], [10.223, 2.418, 12.099], [0.53, 6.888, 12.717], [5.533, 2.681, 6.824], [7.373, 4.471, 6.184], [2.384, 2.802, 9.04], [5.73, 8.259, 12.292], [9.195, 3.928, 10.389], [2.666, 7.935, 9.436], [10.433, 10.126, 8.715], [3.329, 9.408, 9.472], [8.87, 1.322, 9.945], [9.706, 7.327, 10.262], [3.425, 1.683, 9.795], [8.229, 7.418, 9.54], [9.747, 3.645, 5.536], [7.304, 3.575, 8.628], [9.928, 2.061, 5.916], [7.786, 6.444, 15.496], [9.285, 10.374, 13.964], [4.35, 5.27, 8.944], [6.373, 3.944, 7.335], [1.859, 7.763, 10.833], [0.784, 9.171, 7.703], [3.167, 4.187, 8.825], [1.743, 6.402, 13.7], [0.83, 5.513, 14.774], [6.188, 0.344, 5.806], [8.029, 0.079, 7.651], [1.421, 7.861, 8.389], [1.293, 2.417, 11.623], [2.064, 2.247, 7.577], [4.922, 0.519, 8.158], [3.664, 4.567, 12.011], [10.311, 8.581, 6.566], [8.949, 4.845, 6.317], [3.718, 6.763, 9.024], [10.228, 9.218, 11.859], [8.436, 7.958, 13.368], [8.461, 4.58, 9.152], [4.22, 0.276, 9.575], [1.906, 10.106, 7.02], [2.13, 1.106, 6.443], [8.921, 2.489, 11.103], [5.07, 1.144, 6.658], [5.334, 5.141, 7.676], [6.404, 9.338, 11.277], [4.137, 9.347, 16.093], [5.362, 10.428, 10.687], [7.67, 5.907, 9.636], [7.746, 10.481, 6.045], [3.649, 1.097, 5.86], [9.071, 6.394, 5.812], [3.035, 5.82, 12.879], [6.94, 5.286, 12.941], [9.815, 1.931, 7.545], [0.899, 1.515, 5.445], [4.559, 4.964, 10.663], [9.45, 4.824, 7.874], [9.256, 0.728, 8.484], [8.181, 7.773, 7.972], [7.981, 8.925, 5.606], [4.646, 3.776, 13.102], [7.546, 2.496, 11.926], [8.751, 1.072, 5.328], [9.831, 10.347, 15.474], [7.168, 8.448, 10.153], [1.102, 2.564, 9.985], [4.972, 2.256, 16.871], [7.212, 9.287, 23.243], [6.675, 7.055, 13.531], [8.962, 6.703, 22.144], [5.459, 1.451, 22.141], [7.227, 7.118, 19.392], [5.459, 6.7, 22.145], [2.052, 1.907, 20.038], [7.168, 0.121, 19.522], [6.173, 10.449, 17.658], [6.782, 1.298, 16.18], [5.335, 6.923, 15.176], [1.958, 0.082, 23.612], [1.732, 4.901, 18.226], [0.214, 5.294, 21.664], [1.44, 8.612, 18.284], [0.211, 9.29, 23.244], [1.959, 6.701, 22.148], [0.207, 0.044, 21.659], [2.487, 2.725, 14.916], [5.988, 8.904, 19.662], [3.708, 0.039, 21.657], [0.21, 4.037, 23.245], [7.211, 2.564, 21.854], [1.958, 2.888, 23.669], [5.51, 1.31, 19.877], [9.813, 6.502, 15.774], [0.804, 0.149, 18.472], [1.92, 1.176, 12.433], [8.961, 8.139, 23.671], [9.885, 8.787, 16.111], [5.459, 0.08, 23.614], [4.856, 8.908, 18.026], [0.211, 7.82, 21.853], [10.4, 2.544, 17.454], [6.354, 2.709, 14.707], [8.958, 0.08, 23.618], [1.394, 3.752, 16.535], [8.961, 1.452, 22.143], [3.71, 9.287, 23.242], [3.577, 5.703, 19.335], [1.96, 8.141, 23.672], [8.896, 1.216, 19.924], [5.364, 6.44, 19.94], [7.212, 0.037, 21.658], [3.709, 7.813, 21.856], [5.793, 10.355, 15.003], [3.214, 4.927, 15.929], [8.663, 0.624, 16.289], [4.372, 3.408, 15.284], [0.21, 2.572, 21.85], [0.231, 5.687, 19.486], [2.367, 7.518, 14.718], [7.211, 7.814, 21.854], [8.957, 5.33, 23.615], [3.722, 1.948, 18.916], [3.042, 10.163, 18.557], [10.129, 6.799, 17.733], [5.46, 2.888, 23.668], [3.706, 5.287, 21.662], [0.157, 1.98, 19.328], [6.372, 7.48, 17.483], [7.208, 5.288, 21.66], [3.709, 2.564, 21.854], [5.458, 5.329, 23.618], [3.709, 4.036, 23.245], [8.962, 2.888, 23.671], [1.957, 1.453, 22.14], [2.486, 2.444, 17.506], [5.46, 8.139, 23.668], [7.21, 4.036, 23.243], [1.96, 5.331, 23.624], [2.023, 1.042, 14.231], [4.534, 10.136, 15.15], [6.102, 3.909, 18.076], [10.005, 8.672, 18.015], [8.442, 8.972, 18.894], [3.721, 0.209, 14.369], [1.78, 9.822, 18.447], [4.499, 3.879, 19.02], [6.58, 3.51, 13.02], [9.819, 3.911, 19.454], [9.044, 6.664, 20.071], [5.748, 4.832, 16.466], [2.318, 3.691, 11.8], [3.77, 7.103, 17.739], [8.878, 3.804, 17.803], [7.455, 5.235, 18.339], [3.516, 6.762, 15.899], [7.422, 2.652, 17.71], [0.824, 0.434, 15.441], [9.752, 4.639, 16.414], [1.953, 6.577, 20.081]]}, "structure_after_r2SCAN": {"cell_angstrom": [10.5, 10.5, 29.0], "elements": "Si O Si Si Si O O O O Si O O Si O O O O O Si O O Si O O Si Si O Si O Si O O O O Si O O Si O Si O O O Si Si O Si Si Si O Si O O O Si O O O O O O O O Si O O O O O Si O O O Hf Hf Hf Hf Hf Hf O Hf O Hf O O O O O Hf Hf O O O O Hf O O O Hf O O O O O Hf O O O O Hf Hf Hf Hf O O O O O O O O Hf O Hf O O O Hf O O O O Hf O O O O Hf O Hf O O Hf O Ga C Ga Ga O O C O Ga O O O O O Ga O Ga O O O O", "tags": "111101100011101111100011001001100010010001111001001111000110010000110111121221211111212122211222211112121211212212112211112112211122112222221222111111111111111111111", "positions_angstrom": [[9.012, 9.631, 12.705], [7.716, 10.205, 11.944], [6.761, 6.428, 16.402], [0.346, 7.95, 11.356], [8.864, 7.868, 6.487], [10.274, 2.486, 12.087], [0.614, 7.186, 12.8], [5.533, 2.681, 6.824], [7.373, 4.471, 6.184], [2.384, 2.802, 9.04], [5.847, 8.424, 12.396], [9.241, 3.962, 10.362], [2.682, 7.949, 9.416], [10.433, 10.126, 8.715], [3.353, 9.414, 9.461], [8.9, 1.349, 9.941], [9.68, 7.408, 10.333], [3.419, 1.686, 9.79], [8.224, 7.444, 9.551], [9.747, 3.645, 5.536], [7.304, 3.575, 8.628], [9.928, 2.061, 5.916], [8.036, 6.568, 15.354], [9.39, 10.702, 13.828], [4.35, 5.27, 8.944], [6.373, 3.944, 7.335], [1.86, 7.816, 10.805], [0.784, 9.171, 7.703], [3.167, 4.187, 8.825], [2.003, 6.694, 13.562], [1.159, 5.847, 14.716], [6.188, 0.344, 5.806], [8.029, 0.079, 7.651], [1.421, 7.861, 8.389], [1.336, 2.502, 11.587], [2.064, 2.247, 7.577], [4.922, 0.519, 8.158], [3.728, 4.633, 11.938], [10.311, 8.581, 6.566], [8.949, 4.845, 6.317], [3.718, 6.763, 9.024], [10.317, 9.435, 11.749], [8.668, 8.192, 13.414], [8.46, 4.591, 9.146], [4.227, 0.289, 9.578], [1.906, 10.106, 7.02], [2.13, 1.106, 6.443], [8.966, 2.533, 11.088], [5.07, 1.144, 6.658], [5.334, 5.141, 7.676], [6.458, 9.421, 11.278], [4.42, 9.751, 15.815], [5.377, 10.472, 10.687], [7.689, 5.924, 9.64], [7.746, 10.481, 6.045], [3.649, 1.097, 5.86], [9.071, 6.394, 5.812], [3.124, 5.989, 12.629], [7.062, 5.463, 12.774], [9.815, 1.931, 7.545], [0.899, 1.515, 5.445], [4.654, 4.959, 10.592], [9.45, 4.824, 7.874], [9.256, 0.728, 8.484], [8.181, 7.773, 7.972], [7.981, 8.925, 5.606], [4.717, 3.902, 13.036], [7.587, 2.584, 11.896], [8.751, 1.072, 5.328], [10.072, 10.639, 15.286], [7.15, 8.466, 10.154], [1.095, 2.606, 9.963], [5.433, 2.374, 16.839], [7.535, 9.704, 22.938], [6.906, 7.191, 13.529], [9.285, 7.12, 21.84], [5.783, 1.869, 21.837], [7.522, 7.592, 19.156], [5.783, 7.118, 21.841], [2.39, 2.347, 19.677], [7.505, 0.507, 19.23], [6.58, 10.706, 17.379], [7.142, 1.595, 15.957], [5.674, 7.123, 15.14], [2.282, 0.499, 23.308], [2.055, 5.241, 17.998], [0.538, 5.712, 21.36], [1.778, 9.005, 17.884], [0.534, 9.707, 22.939], [2.283, 7.119, 21.844], [0.53, 0.461, 21.355], [2.453, 3.129, 14.618], [6.277, 9.324, 19.427], [4.032, 0.456, 21.353], [0.534, 4.455, 22.941], [7.535, 2.982, 21.549], [2.281, 3.305, 23.365], [5.861, 1.725, 19.58], [10.012, 6.883, 15.463], [1.102, 0.501, 18.265], [2.016, 1.257, 12.343], [9.285, 8.556, 23.366], [10.045, 9.071, 15.879], [5.783, 0.497, 23.31], [5.199, 9.235, 17.743], [0.535, 8.237, 21.549], [10.9, 2.876, 17.207], [6.518, 2.993, 14.622], [9.282, 0.498, 23.314], [1.652, 4.276, 16.183], [9.285, 1.869, 21.839], [4.034, 9.705, 22.938], [3.888, 6.072, 19.077], [2.284, 8.559, 23.368], [9.207, 1.615, 19.658], [5.665, 6.869, 19.665], [7.536, 0.455, 21.354], [4.033, 8.231, 21.552], [6.133, 10.702, 14.76], [3.48, 5.255, 15.592], [9.061, 1.016, 16.192], [4.475, 3.499, 15.315], [0.533, 2.989, 21.546], [0.545, 6.059, 19.188], [2.746, 7.83, 14.454], [7.535, 8.232, 21.55], [9.281, 5.747, 23.311], [4.109, 2.307, 18.589], [3.348, 10.575, 18.238], [10.436, 7.133, 17.43], [5.784, 3.305, 23.363], [4.03, 5.704, 21.358], [0.486, 2.342, 19.113], [6.696, 7.887, 17.25], [7.531, 5.706, 21.355], [4.033, 2.982, 21.55], [5.782, 5.746, 23.313], [4.032, 4.453, 22.941], [9.285, 3.306, 23.367], [2.281, 1.871, 21.835], [3.168, 3.064, 16.982], [5.784, 8.556, 23.364], [7.534, 4.453, 22.939], [2.284, 5.748, 23.32], [2.244, 1.362, 14.128], [4.876, 10.619, 14.996], [6.442, 4.192, 17.924], [10.328, 8.996, 17.769], [8.781, 9.354, 18.665], [4.109, 0.984, 14.427], [2.097, 10.211, 18.138], [4.86, 4.236, 18.878], [6.632, 3.709, 12.908], [10.1, 4.282, 19.136], [9.347, 7.033, 19.763], [5.888, 5.005, 16.342], [2.37, 3.774, 11.725], [4.088, 7.441, 17.487], [9.32, 3.983, 17.451], [7.604, 5.742, 17.888], [3.883, 7.051, 15.655], [7.795, 2.994, 17.536], [1.119, 0.538, 15.257], [10.025, 4.965, 16.126], [2.26, 6.983, 19.782]]}, "run_times": ["melt and quench of 2 cells with the learned potential PET-MAD, 64 runs (165 atoms): 2,053 to 5,381 s each on 4 vCPUs (AMD EPYC, Intel Xeon).", "r²SCAN relaxation, 126 runs (165 atoms): 139 to 1,157 s each on 16 vCPUs (AMD EPYC, Intel Xeon).", "HSE06 single point, 4 runs (165 atoms): 400 to 751 s each on 16 vCPUs (AMD EPYC, Intel Xeon)."]}